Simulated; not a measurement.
{"material": "amorphous Hf₅₅Ba₃₉La₆ oxide", "family": "optical oxide films and glasses", "design": {"base": "Hf", "second": "Ba", "second_percent": 39, "third": "La", "third_percent": 6, "fourth": null, "fourth_percent": 0}, "nominal_atomic_percent": {"Ba": 15.12, "Hf": 21.32, "La": 2.33, "O": 61.24}, "method": "One cell of this glass, which learned potentials quenched from the melt and DFT then relaxed. One cell's values scatter about the glass's. Springs kept the hot anions from pairing. So fast a quench leaves more disorder than a real glass has, and the composition may really crystallise or unmix. VASP then calculated the cells in r²SCAN+rVV10 at one k-point, without spin. A cell counts as relaxed if no force is over 0.15 eV/Å. A learned potential proposes how the ions follow a strain or a field, and directions in which it slides are pinned. That can leave one cell's modulus a fifth too high. The moduli are Voigt's averages, an upper bound. Neighbours are counted within 1.32 times the cation's usual distance to its three nearest anions, and their means are over the cations. The mean bond length averages each kind of bond's median. The formation energy is from the elements' crystals and molecules, whose runs had their own cutoff and k-meshes, with no correction. The electrons' responses are plain r²SCAN's. The spectrum is of independent electrons on a finer mesh, with the empty bands raised by HSE06's shift. Tauc's line is fitted where α is 30,000 to 200,000 per cm, and no gap is given where it ends well below the cells' lowest transitions. The index is at 633 nm, from ε∞ in a finite field, with that spectrum's dispersion.", "check_against_measurements": {"summary": "Against measurements on dense films and bulk glasses of oxides and oxynitrides, this method's mean error, and its root-mean-square error in a change, were: density 1% low and 5% (45 cases); Young's modulus 18% low and 21% (29 cases); index 1% high and 3% (34 cases); dielectric constant κ 3% low and 37% (76 cases); Tauc gap 13% low and 23% (31 cases, and 1 with no value). Over amorphous materials of all sorts, they were 1% high and 2% for 50 bond lengths, and 1% high and 13% for 53 coordination numbers. No formation energy or thermal conductivity was compared.", "properties": {"density": {"bar": "met", "least_change_taken_as_resolved": "12%"}, "Young's modulus": {"bar": "missed, with an error in a change of 21% (23% among films), against a bar of 11% and 64% for predicting no change", "least_change_taken_as_resolved": "26%"}, "refractive index": {"bar": "missed, with an error in a change of 4.1% among films, against a bar of 3.5% and 19% for predicting no change", "least_change_taken_as_resolved": "7%"}, "dielectric constant κ": {"bar": "missed, with an error in a change of 37% (45% among films), against a bar of 15% and 90% for predicting no change", "least_change_taken_as_resolved": "57%"}, "Tauc gap": {"bar": "missed, with an error in a change of 23%, against a bar of 9% and 39% for predicting no change", "least_change_taken_as_resolved": "26%"}, "mean bond length": {"bar": "missed, with an error in a change of 2.7% among films, against a bar of 2% and 22% for predicting no change", "least_change_taken_as_resolved": "4%"}, "mean coordination number": {"bar": "missed, with an error in a change of 13% (15% among films), against a bar of 10% and 69% for predicting no change", "least_change_taken_as_resolved": "17%"}}}, "atoms_in_the_cell": {"Ba": 15, "Hf": 21, "La": 4, "O": 63}, "density_g_per_cm3": 7.524, "youngs_modulus_gpa": 74.084, "mean_coordination": 6.55, "mean_bond_length_angstrom": 2.417, "formation_energy_ev_per_atom": -3.577, "bulk_modulus_gpa": 83.76, "shear_modulus_gpa": 27.386, "failures": [], "structure_from_the_learned_potential": {"cubic_cell_side_angstrom": 11.807, "positions_angstrom": {"Ba": [[4.304, 6.771, 10.214], [6.522, 7.565, 7.678], [1.601, 3.726, 3.673], [4.642, 4.984, 1.68], [10.635, 9.508, 1.066], [1.978, 9.236, 10.517], [3.35, 1.242, 0.449], [10.816, 7.198, 9.564], [9.976, 7.95, 5.266], [1.339, 8.049, 3.133], [3.677, 1.546, 6.994], [1.803, 5.997, 7.104], [7.825, 7.006, 2.33], [4.855, 9.36, 1.51], [6.499, 10.583, 5.435]], "Hf": [[0.796, 10.9, 6.88], [1.485, 6.152, 0.206], [2.122, 11.684, 3.703], [5.036, 11.095, 9.677], [7.99, 1.762, 6.769], [0.135, 2.522, 6.762], [7.751, 6.038, 10.722], [5.689, 1.728, 3.448], [10.618, 5.224, 1.533], [7.663, 3.061, 0.984], [0.351, 0.375, 9.77], [3.352, 9.501, 7.054], [9.553, 2.984, 3.685], [8.408, 0.41, 10.508], [6.492, 4.371, 5.636], [8.073, 11.452, 2.232], [4.42, 6.948, 4.81], [1.805, 3.951, 9.964], [10.517, 11.434, 4.54], [7.39, 9.185, 10.877], [9.341, 10.712, 7.76]], "La": [[10.24, 3.441, 10.061], [9.577, 4.853, 6.879], [11.328, 1.489, 1.093], [5.733, 3.311, 9.602]], "O": [[8.288, 7.758, 9.777], [3.446, 3.821, 8.95], [1.467, 9.002, 6.43], [2.874, 10.236, 2.713], [4.908, 10.762, 7.635], [7.973, 0.454, 8.397], [6.283, 5.557, 9.388], [8.94, 10.288, 9.885], [6.606, 3.266, 7.367], [1.113, 2.096, 10.692], [0.833, 5.68, 2.02], [3.783, 1.2, 3.692], [11.164, 3.484, 2.525], [3.829, 10.749, 11.197], [6.627, 7.453, 11.803], [10.352, 1.069, 10.12], [2.766, 4.394, 11.75], [7.847, 9.69, 1.095], [7.797, 1.829, 2.699], [6.192, 11.492, 2.872], [1.811, 3.252, 6.134], [2.235, 10.661, 8.443], [9.161, 0.215, 0.62], [9.636, 3.114, 0.475], [5.747, 9.102, 9.784], [1.417, 1.256, 2.364], [8.964, 0.164, 6.002], [10.106, 1.063, 3.187], [5.355, 7.057, 3.122], [0.28, 7.796, 0.032], [8.667, 4.4, 2.503], [5.054, 5.676, 6.175], [2.619, 6.343, 4.488], [10.912, 3.514, 5.21], [9.294, 6.136, 0.237], [9.736, 2.563, 7.561], [0.981, 1.063, 7.926], [0.514, 11.181, 11.473], [1.684, 6.06, 9.872], [2.532, 11.3, 5.711], [3.579, 7.885, 8.101], [6.346, 1.315, 5.428], [11.282, 10.698, 8.565], [4.685, 1.241, 9.562], [10.362, 6.898, 2.768], [6.664, 11.255, 10.92], [9.063, 5.195, 9.253], [3.078, 7.314, 0.69], [5.541, 3.749, 4.003], [8.991, 10.325, 3.589], [0.277, 3.848, 8.447], [0.193, 10.546, 3.511], [4.597, 8.762, 5.546], [0.113, 0.731, 5.538], [11.017, 6.541, 7.013], [5.592, 2.451, 1.465], [6.758, 4.659, 0.197], [7.599, 2.261, 10.835], [10.765, 10.174, 6.174], [8.318, 9.267, 6.998], [11.695, 4.81, 11.455], [7.778, 5.923, 5.699], [8.272, 3.24, 5.288]]}}, "structure_relaxed_by_dft": {"cubic_cell_side_angstrom": 11.762, "positions_angstrom": {"Ba": [[4.298, 6.755, 10.181], [6.477, 7.544, 7.641], [1.611, 3.679, 3.648], [4.625, 4.993, 1.683], [10.586, 9.447, 1.079], [1.984, 9.176, 10.521], [3.337, 1.245, 0.466], [10.794, 7.207, 9.505], [9.921, 7.922, 5.204], [1.324, 7.999, 3.109], [3.682, 1.563, 6.971], [1.835, 5.936, 7.078], [7.816, 6.981, 2.311], [4.868, 9.335, 1.52], [6.465, 10.547, 5.407]], "Hf": [[0.78, 10.852, 6.85], [1.499, 6.111, 0.215], [2.099, 11.622, 3.697], [5.014, 11.061, 9.656], [7.953, 1.762, 6.754], [0.126, 2.512, 6.728], [7.738, 6.023, 10.661], [5.658, 1.726, 3.427], [10.586, 5.169, 1.499], [7.623, 3.066, 0.971], [0.386, 0.335, 9.724], [3.336, 9.486, 7.032], [9.497, 2.961, 3.66], [8.386, 0.415, 10.46], [6.452, 4.355, 5.625], [8.07, 11.428, 2.251], [4.403, 6.923, 4.793], [1.788, 3.933, 9.929], [10.459, 11.376, 4.53], [7.361, 9.156, 10.84], [9.295, 10.666, 7.733]], "La": [[10.21, 3.419, 9.999], [9.54, 4.856, 6.837], [11.292, 1.466, 1.056], [5.681, 3.323, 9.595]], "O": [[8.266, 7.741, 9.725], [3.419, 3.822, 8.886], [1.463, 8.974, 6.389], [2.873, 10.171, 2.725], [4.883, 10.757, 7.611], [7.927, 0.454, 8.366], [6.262, 5.553, 9.335], [8.912, 10.251, 9.845], [6.566, 3.245, 7.356], [1.098, 2.08, 10.649], [0.842, 5.617, 2.015], [3.749, 1.203, 3.654], [11.114, 3.435, 2.521], [3.82, 10.703, 11.184], [6.608, 7.43, 11.751], [10.33, 1.044, 10.07], [2.789, 4.356, 11.7], [7.829, 9.667, 1.102], [7.752, 1.848, 2.692], [6.177, 11.461, 2.864], [1.816, 3.237, 6.107], [2.202, 10.625, 8.447], [9.126, 0.232, 0.615], [9.608, 3.156, 0.478], [5.714, 9.066, 9.74], [1.392, 1.232, 2.354], [8.924, 0.171, 5.969], [9.997, 1.01, 3.155], [5.356, 7.058, 3.118], [0.29, 7.745, 0.06], [8.62, 4.394, 2.495], [5.013, 5.657, 6.174], [2.615, 6.299, 4.449], [10.867, 3.494, 5.182], [9.279, 6.11, 0.214], [9.714, 2.549, 7.527], [0.974, 1.055, 7.887], [0.521, 11.129, 11.456], [1.683, 6.046, 9.847], [2.535, 11.257, 5.698], [3.554, 7.864, 8.08], [6.303, 1.325, 5.403], [11.237, 10.634, 8.542], [4.641, 1.251, 9.582], [10.344, 6.868, 2.734], [6.644, 11.213, 10.89], [9.036, 5.183, 9.199], [3.083, 7.273, 0.709], [5.508, 3.749, 3.983], [8.944, 10.244, 3.604], [0.283, 3.853, 8.401], [0.184, 10.492, 3.499], [4.575, 8.734, 5.535], [0.115, 0.726, 5.503], [10.991, 6.527, 6.98], [5.565, 2.451, 1.442], [6.719, 4.656, 0.177], [7.588, 2.27, 10.78], [10.708, 10.128, 6.162], [8.267, 9.235, 6.962], [11.684, 4.758, 11.407], [7.732, 5.92, 5.674], [8.23, 3.239, 5.271]]}}, "run_times": ["melt and quench on the learned potential PET-MAD-S 1.6 (with VASP's single points, to correct its pressure), 6 runs (98 to 103 atoms): 7,139 to 10,139 s each on 4 vCPUs (AMD EPYC).", "r²SCAN+rVV10 relaxation in VASP, 6 runs (98 to 103 atoms): 492 to 2,035 s each on 16 vCPUs (AMD EPYC, Intel Xeon).", "r²SCAN response to a field in VASP, 4 runs (98 atoms): 1,426 to 4,877 s each on 16 vCPUs (AMD EPYC, Intel Xeon).", "r²SCAN+rVV10 force constants in VASP, 4 runs (98 atoms): 925 to 1,430 s each on 16 vCPUs (AMD EPYC).", "r²SCAN+rVV10 elastic constants in VASP, 6 runs (98 to 103 atoms): 1,380 to 5,037 s each on 16 vCPUs (AMD EPYC).", "HSE06 levels in VASP, 4 runs (98 atoms): 413 to 526 s each on 16 vCPUs (AMD EPYC).", "r²SCAN optical spectrum in VASP, 4 runs (98 atoms): 828 to 1,921 s each on 16 vCPUs (AMD EPYC, Intel Xeon)."]}